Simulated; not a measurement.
{"formula": "CaRh2Sn", "space_group": "Fm-3m", "property": "phonon spectrum", "method": {"name": "harmonic phonons by finite displacements in r²SCAN", "program": "The DFT code for the forces and phonopy 4.13 for the interpolation, with our own scripts for the force constants and sums", "known_error": "In our tests on crystals that r²SCAN makes metals without moments, the entropy at 298 K was typically 2% from the measured one and at worst 13% too low (13 crystals), the highest optical frequency at Γ, without any longitudinal shift, typically 4% and at worst 14% (14), and the zone's boundary wasn't tested."}, "notes": ["The force constants are from frozen waves at 6 distinct wavevectors, on a superlattice that is at least 13 Å across.", "The electrons are smeared by 0.15 eV, which weakens any anomaly that comes from the Fermi surface.", "The sums over the modes are given whether or not the crystal survives to each temperature, and leave out anharmonicity, thermal expansion and the electrons' part.", "The k-points can move a metal's low modes far: in our tests a denser mesh raised one by half in one metal, and made a large imaginary one real in another.", "An instability that the Fermi surface causes between the calculated wavevectors could be missed, as could a weak one to a uniform strain.", "The Debye temperature is that of a Debye spectrum with the same mean frequency, and can lie far from the usual one, which rests on the sound waves.", "The dispersion's lines are in the reciprocal axes of the conventional cell, and run from Γ up to the wave that doubles the primitive cell. A point with * is interpolated, which is least sure for the lowest branches, and can make a real mode imaginary.", "The values leave out spin–orbit coupling."], "caution": "The crystal's structure or ground state is in some doubt; see the notes after the results.", "values": {"has_imaginary_modes": false, "highest_frequency_cm-1": 277, "optical_frequencies_at_gamma_cm-1": [141, 141, 141, 151, 151, 151, 257, 257, 257], "frequencies_at_zone_boundary_cm-1": {"L": [95, 95, 105, 105, 128, 142, 144, 152, 152, 254, 254, 255], "X": [102, 102, 119, 119, 121, 121, 121, 140, 142, 259, 259, 277]}, "dispersion_cm-1": {"(ζ, 0, 0)": {"ζ = 0": [0, 0, 0, 141, 141, 141, 151, 151, 151, 257, 257, 257], "ζ = 1/4*": [35, 35, 59, 134, 134, 140, 153, 153, 153, 257, 257, 257], "ζ = 1/2": [67, 67, 105, 121, 121, 138, 148, 150, 150, 258, 258, 262], "ζ = 3/4*": [95, 95, 108, 108, 128, 136, 139, 139, 139, 258, 258, 272], "ζ = 1": [102, 102, 119, 119, 121, 121, 121, 140, 142, 259, 259, 277]}, "(ζ, ζ, 0)": {"ζ = 0": [0, 0, 0, 141, 141, 141, 151, 151, 151, 257, 257, 257], "ζ = 1/4*": [45, 48, 83, 128, 131, 137, 151, 152, 156, 256, 257, 257], "ζ = 1/2": [78, 88, 108, 124, 129, 132, 142, 144, 152, 254, 257, 260], "ζ = 3/4*": [96, 107, 115, 119, 121, 122, 128, 138, 151, 256, 258, 269], "ζ = 1": [102, 102, 119, 119, 121, 121, 121, 140, 142, 259, 259, 277]}, "(ζ, ζ, ζ)": {"ζ = 0": [0, 0, 0, 141, 141, 141, 151, 151, 151, 257, 257, 257], "ζ = 1/8*": [29, 29, 53, 135, 138, 138, 152, 152, 154, 257, 257, 257], "ζ = 1/4*": [56, 56, 98, 128, 129, 129, 153, 153, 155, 256, 256, 257], "ζ = 3/8*": [79, 79, 117, 117, 124, 133, 149, 152, 152, 254, 254, 256], "ζ = 1/2": [95, 95, 105, 105, 128, 142, 144, 152, 152, 254, 254, 255]}}, "density_of_states": {"bin_width_cm-1": 20, "percent_of_modes": [0, 0, 1, 3, 9, 17, 24, 19, 0, 0, 0, 0, 19, 6]}, "mean_frequency_cm-1": 155, "mean_frequency_by_element_cm-1": {"Ca": 239, "Rh": 126, "Sn": 131}, "debye_temperature_of_the_mean_frequency_K": 298, "widest_gap_cm-1": 97, "branch_groups": [{"branches": 9, "range_cm-1": [0, 157], "kinetic_energy_percent": {"Rh": 64, "Sn": 32}}, {"branches": 3, "range_cm-1": [254, 277], "kinetic_energy_percent": {"Ca": 87}}], "zero_point_energy_meV_per_atom": 28.9, "vibrational_free_energy_meV_per_atom": {"50 K": 28, "100 K": 25, "200 K": 5, "298 K": -26, "600 K": -165, "1000 K": -408}, "vibrational_entropy_J_per_K_mol_atoms": {"50 K": 3.3, "100 K": 11.9, "200 K": 25.6, "298 K": 34.8, "600 K": 51.8, "1000 K": 64.4}, "isochoric_heat_capacity_J_per_K_mol_atoms": {"50 K": 7.8, "100 K": 16.7, "200 K": 22.2, "298 K": 23.7, "600 K": 24.6, "1000 K": 24.8}, "isochoric_specific_heat_at_298_K_J_per_g_K": 0.259, "mean_on_site_force_constant_N_per_m": {"Ca": 141, "Rh": 104, "Sn": 128}, "rms_displacement_along_one_axis_at_298_K_Å": {"Ca": 0.075, "Rh": 0.078, "Sn": 0.071}, "rms_displacement_along_one_axis_at_0_K_Å": {"Ca": 0.045, "Rh": 0.038, "Sn": 0.034}}, "structure": {"cell": {"a": 6.537}, "sites": [["Ca", "4a", 0, 0, 0], ["Rh", "8c", 0.25, 0.25, 0.25], ["Sn", "4b", 0.5, 0.5, 0.5]], "relaxed_in": "r²SCAN", "starting_structure": "a calculated one from the Open Quantum Materials Database"}, "ground_state": {"method": "r²SCAN", "program": "dft", "energy_above_hull_meV_per_atom": 30, "magnetic_order": "none"}, "notes_on_the_results": {"notes": ["The zone's boundary is listed only where a wave doubles the cell. The softest mode there has 88% of its kinetic energy on Rh and 12% on Ca, and moves the atoms mostly across the wavevector. Rh moves furthest.", "The remaining notes are on the crystal's structure and ground state.", "Another structure of this formula, one built by analogy with a form of CaRh₂Si, in space group P6_3/mmc, lies 22 meV per atom below the crystal."]}, "run_times": {"this_property": ["r²SCAN single point (4 atoms, 3,456 k-points): 16 s on 4 vCPUs (Intel Xeon).", "r²SCAN single point, 11 runs: from 49 s (4 atoms, 3,456 k-points) to 2.8 min (16 atoms, 864 k-points) on 16 vCPUs (Intel Xeon), summing to 17 min.", "phonopy, phonon spectrum and thermal properties from given force constants (4 atoms): 2 s on 4 vCPUs (AMD EPYC).", "phonopy, phonon density of states from given force constants (4 atoms): 2 s on 4 vCPUs (AMD EPYC).", "phonopy, phonon dispersion from given force constants (4 atoms): 2 s on 4 vCPUs (AMD EPYC).", "Together these used 4.6 vCPU-hours."]}}